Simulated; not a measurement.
{"formula": "MgWO4", "space_group": "P2/c", "property": "surface energy and band edges", "of": {"face": "(0 1 1)", "termination": "O, with Mg at 0.13 Å beneath it as cut"}, "method": {"name": "r²SCAN on a slab, with HSE06 for the band edges that are marked so", "program": "dft", "known_error": "In our tests on ten faces, ionisation energies were on average 0.4 eV off in HSE06 and 0.8 in r²SCAN, and up to 1.1 and 1.7 too low (MgO), and seven faces' affinities 0.3 and 0.4 eV off on average, and up to 0.9 and 1.2; the surface energy is untested."}, "notes": ["The cut breaks 11.4 Mg–O (2.05 to 2.07 Å) and 5.7 W–O (2.14 Å) bonds per nm², for the two new faces together.", "The slab is bare and stoichiometric. A learned potential (PET-OMat) chose its cut and starting positions, from which r²SCAN relaxed it, with its middle held. A reconstruction may have been missed.", "The values leave out spin–orbit coupling.", "The remaining notes are on the crystal's structure and ground state.", "In a wide-gap oxide of Ti, V, Nb, Ta, Mo or W, the gap in r²SCAN is typically 0 to 15% below the measured edge of absorption, by our tests."], "caution": "The crystal's structure or ground state is in some doubt; see the notes after the results.", "values": {"surface_energy_J_per_m2": 1.01, "ionisation_energy_eV": 6.63, "electron_affinity_eV": 2.83, "ionisation_energy_hse06_eV": 7.39, "electron_affinity_hse06_eV": 2.52, "gap_at_face_eV": 3.8, "tensile_surface_stress_averaged_over_directions_N_per_m": 0.8, "outer_atoms_move_out_from_slab_middle_A": {"O": -0.06}}, "structure": {"cell": {"a": 4.685, "b": 5.687, "c": 4.923, "beta": 90.5}, "sites": [["Mg", "2e", 0, 0.1712, 0.25], ["W", "2f", 0.5, 0.6827, 0.25], ["O", "4g", 0.243, 0.1229, 0.5995], ["O", "4g", 0.284, 0.3925, 0.0634]], "relaxed_in": "r²SCAN", "starting_structure": "a measured one from the Crystallography Open Database", "slab": {"atoms": 60, "thickness_A": 18.6, "surface_cell": {"a": 4.68, "b": 7.52, "gamma": 90.3}}}, "ground_state": {"method": "r²SCAN", "program": "dft", "energy_above_hull_meV_per_atom": 0, "magnetic_order": "none"}, "notes_on_the_results": {"notes": ["The remaining notes are on the crystal's structure and ground state.", "Only estimates put some other structures of this formula higher, so one may still be lower. They rest partly on a stored DFT result in the DFT code's r²SCAN, and partly on a structure that a learned potential relaxed, and DFT didn't."]}, "run_times": {"this_property": ["The learned potential PET-OMat, first guess at the structure, which DFT may not use (12 atoms): 7 s on 4 vCPUs (Intel Xeon).", "The learned potential PET-OMat, screening and relaxations of candidate slabs, 3 runs (at most 128 atoms): from 65 s (1 face) to 9.6 min (14 faces) on 16 vCPUs, summing to 12 min.", "r²SCAN relaxation in a fixed cell, 8 runs (cell with vacuum): from 25 s (36 atoms, 16 k-points, 4 steps) to 3.2 min (36 atoms, 12 k-points, 8 steps) on 16 vCPUs, summing to 11 min.", "r²SCAN single point, 8 runs: from 12 s (12 atoms, 5×5×5 k-mesh) to 45 s (24 atoms, 25 k-points, cell with vacuum) on 4 vCPUs (Intel Xeon), summing to 3.4 min.", "r²SCAN single point, 7 runs (cell with vacuum): from 9 s (36 atoms, 15 k-points) to 25 s (60 atoms, 15 k-points) on 16 vCPUs (AMD EPYC), summing to 1.9 min.", "r²SCAN single point with band energies, 4 runs (cell with vacuum): from 19 s (36 atoms, 25 k-points, bands at 38 k-points) to 56 s (60 atoms, 15 k-points, bands at 29 k-points) on 16 vCPUs (AMD EPYC), summing to 2.7 min.", "r²SCAN single point with band energies, 2 runs (12 atoms, bands at 1 k-point): 5 s (48 k-points) and 6 s (54 k-points) on 4 vCPUs (Intel Xeon).", "HSE06 single point with band energies (12 atoms, 48 k-points, bands at 4 k-points): 82 s on 16 vCPUs (Intel Xeon).", "HSE06 single point, 4 runs (cell with vacuum): from 37 s (24 atoms, 9 k-points) to 3.5 min (36 atoms, 6 k-points) on 16 vCPUs (AMD EPYC), summing to 9.4 min.", "Together these used 11 vCPU-hours.", "These runs were for 4 cuts of its faces together."]}}